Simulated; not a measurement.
{"formula": "C16H15BrN2O", "space_group": "P-1", "property": "orbital make-up of the electronic states", "method": {"name": "r²SCAN+rVV10, with Löwdin's projections of the states", "program": "our DFT code", "known_error": "In our tests on 61 crystals, our DFT code and VASP agreed within 0.05 eV on a centre and 1 point on a share nine times in ten, but another choice of orbitals often changes a share by 10 to 60% of itself, and typically moves a centre by 0.1 eV, or by 0.3 for an early metal's d and 0.7 for a metal's p."}, "notes": ["Our DFT code projects the states on free atoms' orbitals, made orthogonal by Löwdin's method, and our own script averages over energy, so counts and shares are approximate.", "A shell's centre is the mean energy of the middle 80% of its filled states, over all its element's atoms, and its marks are the means around their 10% and 90% points. Its count includes its share of the bonds, so a formally empty shell has one too.", "Energies are from the valence-band top, and states are counted down to −12 eV. A shell may have gaps between its marks, so its centre is a mean and needn't be a level. Weight in a distant band can pull a mark far out, and the centre too.", "The shares of the highest filled and the lowest empty state are means over any states that are degenerate with them. Those within 0.3 eV can differ, since a flatter band nearby can outweigh that state.", "The rest of the states lies in shells that aren't named, such as most elements' outer s, or in no orbital, as between the atoms.", "These states are calculated without spin–orbit coupling, which would split Br 4p.", "The remaining notes are on the crystal's structure and ground state.", "In a crystal of molecules, the gap in r²SCAN+rVV10 was typically 35 to 45% narrower than by G₀W₀ in our tests."], "caution": "Some of these results are doubtful; see the notes after them.", "structure": {"cell": {"a": 6.8, "b": 9.729, "c": 11.408, "alpha": 66.68, "beta": 89.29, "gamma": 87.15}, "sites": [["C", "2i", -0.0104, 0.0478, 0.2992], ["C", "2i", 0.017, 0.2882, 0.4577], ["C", "2i", 0.0284, 0.1039, 0.6714], ["C", "2i", 0.0191, 0.4776, 0.2349], ["C", "2i", 0.0562, 0.8308, 0.2502], ["C", "2i", 0.0941, 0.1345, 0.1919], ["C", "2i", 0.1145, 0.551, 0.1208], ["C", "2i", 0.1231, 0.379, 0.3425], ["C", "2i", 0.1593, 0.9163, 0.142], ["C", "2i", 0.1783, 0.0669, 0.1155], ["C", "2i", 0.3174, 0.5234, 0.114], ["C", "2i", 0.3279, 0.3528, 0.336], ["C", "2i", 0.3444, 0.2143, 0.567], ["C", "2i", 0.373, 0.3393, 0.6138], ["C", "2i", 0.4236, 0.426, 0.2191], ["C", "2i", 0.4492, 0.0692, 0.6553], ["H", "2i", 0.0444, 0.7121, 0.2744], ["H", "2i", 0.0333, 0.6278, 0.0379], ["H", "2i", 0.0762, 0.9022, 0.639], ["H", "2i", 0.1383, 0.5057, 0.7567], ["H", "2i", 0.1127, 0.2519, 0.17], ["H", "2i", 0.2256, 0.8655, 0.081], ["H", "2i", 0.3041, 0.4457, 0.5489], ["H", "2i", 0.3085, 0.3101, 0.7081], ["H", "2i", 0.4047, 0.0387, 0.7542], ["H", "2i", 0.3931, 0.5799, 0.0248], ["H", "2i", 0.4224, 0.978, 0.6257], ["H", "2i", 0.3932, 0.9133, 0.351], ["H", "2i", 0.4195, 0.5962, 0.7869], ["H", "2i", 0.4248, 0.7446, 0.5613], ["H", "2i", 0.5303, 0.3529, 0.6211], ["O", "2i", 0.1652, 0.7111, 0.5385], ["N", "2i", 0.1298, 0.1938, 0.5583], ["N", "2i", 0.4258, 0.2518, 0.4399], ["Br", "2i", 0.3329, 0.1836, 0.9745]], "relaxed_in": "r²SCAN+rVV10", "starting_structure": "a measured one from the Crystallography Open Database"}, "values": {"filled_shells": {"C 2p": {"electrons_per_atom": 2.8, "centre_eV": -5.33, "lower_mark_eV": -9.8, "upper_mark_eV": -1.7}, "H 1s": {"electrons_per_atom": 0.7, "centre_eV": -5.9, "lower_mark_eV": -10.2, "upper_mark_eV": -3.7}, "O 2p": {"electrons_per_atom": 4.7, "centre_eV": -3.48, "lower_mark_eV": -7.2, "upper_mark_eV": -1.4}, "N 2p": {"electrons_per_atom": 3.6, "centre_eV": -5.63, "lower_mark_eV": -10.9, "upper_mark_eV": -0.7}, "Br 4p": {"electrons_per_atom": 5.0, "centre_eV": -2.97, "lower_mark_eV": -6.1, "upper_mark_eV": -1.4}}, "shares_within_0.3_eV_of_the_valence_band_top_percent": {"C 2p": 57, "N 2p": 39, "H 1s": 1, "O 2p": 1, "the rest": 3}, "shares_within_0.3_eV_of_the_conduction_band_bottom_percent": {"C 2p": 77, "O 2p": 8, "N 2p": 8, "H 1s": 1, "the rest": 6}, "shares_of_the_highest_filled_state_percent": {"C 2p": 58, "N 2p": 38, "H 1s": 1, "the rest": 3}, "shares_of_the_lowest_empty_state_percent": {"C 2p": 77, "O 2p": 7, "N 2p": 7, "H 1s": 1, "the rest": 7}}, "ground_state": {"method": "r²SCAN+rVV10", "program": "our DFT code", "energy_above_hull_meV_per_atom": 202, "magnetic_order": "none"}, "notes_on_the_results": {"notes": ["What a shell has below the lowest energy that is counted, as in the 2s bands of N, O and F, is left out, so its count can be short. That limit may run through a band here, so the marks and centres of H 1s and N 2p may depend on it."]}, "run_times": {"this_property": ["Our DFT code, r²SCAN+rVV10 single point with density of states (70 atoms, 36 k-points, 336-point k-mesh for the density of states): 5.2 min on 16 vCPUs (Intel Xeon)."]}}